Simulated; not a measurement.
{"series": "The ions of SiMe₂₋ₙ(NEt2)ₙ, in the gas", "what_changes": "the number of Me ligands that NEt2 replaces, n", "about": "These values are gathered from the members' own records, and the series may have further members that aren't given here. A pair of members is compared in the methods that have both. The methods disagree on it if two put it in opposite orders, each by more than any stated margin, and it's otherwise too close to tell if one is within that margin. Signs are counted likewise. A percentage is null where the mean size is within the margin. Agreement between methods doesn't show that they're right.", "quantities": [{"quantity": "the vertical ionisation energy, in eV", "methods_and_checks": ["Single points in PySCF, in a triple-zeta basis with diffuse functions (quadruple zeta for CCSD(T)), on ωB97X-D3(BJ) structures, with a shared spin–orbit shift and, unless the value is vertical, zero-point energy. A member may never have been made. The check that follows covers only the members that are marked as within it. On 58 measured vertical ionisation energies of main-group molecules (all closed-shell, and mostly halides, hydrides and organics), ωB97M-V is off by a mean of 0.14 eV (1.3%), which passes the limit of 3% that was set beforehand, as do its trends."], "members": [{"member": "SiMe2", "ωB97M-V": 8.19, "PBE0-D3(BJ)": 8.04, "r²SCAN-D4": 7.96, "B2GP-PLYP-D3(BJ)": 8.11, "CCSD(T)": 8.3}, {"member": "SiMe(NEt2)", "ωB97M-V": 7.9, "PBE0-D3(BJ)": 7.69, "r²SCAN-D4": 7.58, "B2GP-PLYP-D3(BJ)": 7.75, "CCSD(T)": 7.9}, {"member": "Si(NEt2)2", "ωB97M-V": 7.53, "PBE0-D3(BJ)": 7.26, "r²SCAN-D4": 7.09, "B2GP-PLYP-D3(BJ)": 7.4}], "agreement": {"margin": 0.05, "all methods": {"on_each_member's_sign": {"agree": 3, "disagree": 0}, "on_each_pair's_order": {"agree": 3, "disagree": 0}}, "PBE0-D3(BJ) against ωB97M-V": {"on_each_member's_sign": {"agree": 3, "disagree": 0}, "on_each_pair's_order": {"agree": 3, "disagree": 0}, "mean_difference": -0.21, "mean_absolute_difference_as_percent_of_the_mean_size": 2.7, "mean_absolute_difference_in_changes_between_members_as_percent_of_their_mean_size": 18.2}, "r²SCAN-D4 against ωB97M-V": {"on_each_member's_sign": {"agree": 3, "disagree": 0}, "on_each_pair's_order": {"agree": 3, "disagree": 0}, "mean_difference": -0.33, "mean_absolute_difference_as_percent_of_the_mean_size": 4.2, "mean_absolute_difference_in_changes_between_members_as_percent_of_their_mean_size": 31.8}, "B2GP-PLYP-D3(BJ) against ωB97M-V": {"on_each_member's_sign": {"agree": 3, "disagree": 0}, "on_each_pair's_order": {"agree": 3, "disagree": 0}, "mean_difference": -0.12, "mean_absolute_difference_as_percent_of_the_mean_size": 1.5, "mean_absolute_difference_in_changes_between_members_as_percent_of_their_mean_size": 10.6}, "CCSD(T) against ωB97M-V": {"on_each_member's_sign": {"agree": 2, "disagree": 0}, "on_each_pair's_order": {"agree": 1, "disagree": 0}, "mean_difference": 0.055, "mean_absolute_difference_as_percent_of_the_mean_size": 0.7, "mean_absolute_difference_in_changes_between_members_as_percent_of_their_mean_size": 37.9}}}, {"quantity": "the adiabatic ionisation energy, in eV", "methods_and_checks": ["Single points in PySCF, in a triple-zeta basis with diffuse functions (quadruple zeta for CCSD(T)), on ωB97X-D3(BJ) structures, with a shared spin–orbit shift and, unless the value is vertical, zero-point energy. A member may never have been made. Each ion has the lowest form that any start reached. Other isomers weren't searched for, and may lie lower. The check that follows covers only the members that are marked as within it. On 34 measured adiabatic ionisation energies of main-group molecules (mostly small hydrides, halides and alkyls, and none of Ga, In, Sn or Zn), ωB97M-V is off by a mean of 0.16 eV (1.6%), which passes the limit of 3% that was set beforehand, as do its trends."], "members": [{"member": "SiMe2", "ωB97M-V": 7.74, "PBE0-D3(BJ)": 7.56, "r²SCAN-D4": 7.48, "B2GP-PLYP-D3(BJ)": 7.64, "CCSD(T)": 7.85}, {"member": "SiMe(NEt2)", "ωB97M-V": 7.43, "PBE0-D3(BJ)": 7.2, "r²SCAN-D4": 7.1, "B2GP-PLYP-D3(BJ)": 7.28, "CCSD(T)": 7.46}, {"member": "Si(NEt2)2", "ωB97M-V": 7.19, "PBE0-D3(BJ)": 6.93, "r²SCAN-D4": 6.83, "B2GP-PLYP-D3(BJ)": 7.04}], "agreement": {"margin": 0.05, "all methods": {"on_each_member's_sign": {"agree": 3, "disagree": 0}, "on_each_pair's_order": {"agree": 3, "disagree": 0}}, "PBE0-D3(BJ) against ωB97M-V": {"on_each_member's_sign": {"agree": 3, "disagree": 0}, "on_each_pair's_order": {"agree": 3, "disagree": 0}, "mean_difference": -0.223, "mean_absolute_difference_as_percent_of_the_mean_size": 3.0, "mean_absolute_difference_in_changes_between_members_as_percent_of_their_mean_size": 14.5}, "r²SCAN-D4 against ωB97M-V": {"on_each_member's_sign": {"agree": 3, "disagree": 0}, "on_each_pair's_order": {"agree": 3, "disagree": 0}, "mean_difference": -0.317, "mean_absolute_difference_as_percent_of_the_mean_size": 4.2, "mean_absolute_difference_in_changes_between_members_as_percent_of_their_mean_size": 18.2}, "B2GP-PLYP-D3(BJ) against ωB97M-V": {"on_each_member's_sign": {"agree": 3, "disagree": 0}, "on_each_pair's_order": {"agree": 3, "disagree": 0}, "mean_difference": -0.133, "mean_absolute_difference_as_percent_of_the_mean_size": 1.8, "mean_absolute_difference_in_changes_between_members_as_percent_of_their_mean_size": 9.1}, "CCSD(T) against ωB97M-V": {"on_each_member's_sign": {"agree": 2, "disagree": 0}, "on_each_pair's_order": {"agree": 1, "disagree": 0}, "mean_difference": 0.07, "mean_absolute_difference_as_percent_of_the_mean_size": 0.9, "mean_absolute_difference_in_changes_between_members_as_percent_of_their_mean_size": 25.8}}}, {"quantity": "the peak of the total cross section for ionisation by electrons, in Å²", "methods_and_checks": ["The binary-encounter-Bethe (BEB) model, on PySCF's Hartree–Fock orbitals with its threshold moved to DFT's ionisation energy, or on G₀W₀'s levels from ωB97X-D3(BJ). Both have core potentials beyond Ne. On 13 measured peak cross sections of main-group molecules (etchants, CO2 and halides of Si, Ga, Ge and Sn), BEB on Hartree–Fock's levels is off by a mean of 1.54 Å² (20.6%), and it misses the limits that were set beforehand (20% in values, 50% in their differences, and 85% of those with the right sign). On those 13, BEB on G₀W₀'s levels is off by 22.7%, and misses the limits too. On 7 more (alcohols, oxides of nitrogen and C2H2), which are too few to judge, the two are off by 12.5% and 20.6%, or 16.1% and 19.5% with a rough value for SiMe4."], "members": [{"member": "SiMe2", "BEB on Hartree–Fock's levels": 9.86, "BEB on G₀W₀'s levels": 10.6}, {"member": "SiMe(NEt2)", "BEB on Hartree–Fock's levels": 19.2, "BEB on G₀W₀'s levels": 21.3}, {"member": "Si(NEt2)2", "BEB on Hartree–Fock's levels": 28.8, "BEB on G₀W₀'s levels": 32.5}], "agreement": {"BEB on G₀W₀'s levels against BEB on Hartree–Fock's levels": {"on_each_member's_sign": {"agree": 3, "disagree": 0}, "on_each_pair's_order": {"agree": 3, "disagree": 0}, "mean_difference": 2.18, "mean_absolute_difference_as_percent_of_the_mean_size": 11.3, "mean_absolute_difference_in_changes_between_members_as_percent_of_their_mean_size": 15.6}}}, {"quantity": "the mean static electronic polarisability, in Å³", "methods_and_checks": ["ωB97M-V without its VV10 term, in PySCF, with all electrons in x2c-TZVPPall and diffuse functions. The polarisability is the electronic part alone, from the dipole in small static fields. The check that follows covers only the members that are marked as within it. On 16 measured polarisabilities (of hydrides, halides, three metallocenes and OsO4), ωB97M-V is off by a mean of 0.31 Å³ (3.6%), which passes the limit of 6% that was set beforehand, as do its trends."], "members": [{"member": "SiMe2", "ωB97M-V": 9.21}, {"member": "SiMe(NEt2)", "ωB97M-V": 15.8}, {"member": "Si(NEt2)2", "ωB97M-V": 22.4}]}]}